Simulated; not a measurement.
{"formula": "Sr2MnNbO6", "space_group": "I4/m", "property": "electric field gradients and quadrupole couplings", "method": {"name": "r²SCAN+U (U = 1.7 eV on Mn)", "program": "dft", "known_error": "In our tests on 74 crystals, none a known magnet or with a U, 83 quadrupole couplings lay typically 10% from the measured ones, but small ones can be far off, and in four salts with nearly degenerate d orbitals Fe's Mössbauer splittings were mostly 1.6 to 3 times too large."}, "notes": ["The gradients are for atoms at rest. Vzz is the tensor's principal value of largest size. A coupling is the size of eQVzz/h, for the isotope's tabulated quadrupole moment Q (Stone, IAEA, INDC(NDS)-0833, 2021). A site's number counts its element's sites in the structure's order.", "The gradients are those of the magnetic state, whose order, uneven filling of the orbitals or slight distortion can give a site a gradient or an asymmetry that the structure's symmetry forbids. Where it makes a site's atoms differ, the largest is given. An NQR line leaves out the hyperfine field of that order, which would split it.", "The remaining notes are on the crystal's structure and ground state.", "In our tests on oxides, the gap in r²SCAN with a U missed measured ones by 0.5 eV on average, and was about as often too wide as too narrow.", "r²SCAN+U can choose the wrong magnetic order, or give one to a crystal that really has none.", "With a U, an order of the d orbitals can distort a crystal far more than it really does."], "caution": "Some of these results are doubtful; see the notes after them.", "structure": {"cell": {"a": 5.46, "c": 8.385}, "sites": [["Sr", "4d", 0, 0.5, 0.25], ["Mn", "2a", 0, 0, 0], ["Nb", "2b", 0, 0, 0.5], ["O", "4e", 0, 0, 0.2651], ["O", "8h", 0.2053, 0.2864, 0]], "relaxed_in": "r²SCAN+U (U = 1.7 eV on Mn)", "starting_structure": "a calculated one from the Alexandria database"}, "values": {"sites": {"Sr": {"Vzz_1e21_V_per_m2": -2.45, "asymmetry": 0.0, "isotope": "87Sr", "quadrupole_coupling_size_MHz": 18.1, "highest_NQR_line_MHz": 3.02}, "Mn": {"Vzz_1e21_V_per_m2": -3.41, "asymmetry": 0.01, "isotope": "55Mn", "quadrupole_coupling_size_MHz": 27.2, "highest_NQR_line_MHz": 8.16}, "Nb": {"Vzz_1e21_V_per_m2": -5.82, "asymmetry": 0.01, "Vzz_axis": "along c (towards a neighbouring O)", "isotope": "93Nb", "quadrupole_coupling_size_MHz": 45.0, "highest_NQR_line_MHz": 7.5}, "O1": {"Vzz_1e21_V_per_m2": 0.022, "asymmetry": 0.97, "isotope": "17O", "quadrupole_coupling_size_MHz": 0.014, "highest_NQR_line_MHz": 0.004}, "O2": {"Vzz_1e21_V_per_m2": 4.52, "asymmetry": 0.22, "isotope": "17O", "quadrupole_coupling_size_MHz": 2.8, "highest_NQR_line_MHz": 0.831}}}, "ground_state": {"method": "r²SCAN+U", "program": "dft", "energy_above_hull_meV_per_atom": 0, "magnetic_order": "antiferromagnetic"}, "notes_on_the_results": {"notes": ["By Löwdin's projections, Nb's d orbitals hold 3.11 electrons, and dxy + dx²−y² − (dxz + dyz)/2 − dz² is −0.04, with z along the axis of Vzz. These counts move charge from anions to cations, so they compare only between sites with like neighbours, and to about 0.03 electron. A positive imbalance makes Vzz more positive, but uneven p orbitals, which aren't counted, often outweigh it.", "Where the asymmetry is near 1, Vzz's sign and axis say little.", "The remaining notes are on the crystal's structure and ground state.", "The crystal's relaxation began in space group P2_1/c with 20 atoms in the primitive cell, and ended within 0.03 Å of the higher symmetry of space group I4/m.", "In rougher runs, whose k-points may differ, another magnetic order lies only 0.9 meV per Mn below the one that is given, and has a gap in r²SCAN+U that is about 0.4 eV narrower.", "The electrons with a U may settle in several states, and this is the lowest that a search found in this cell."]}, "run_times": {"this_property": ["r²SCAN+U single point with electric field gradients (40 atoms, 96 k-points, spin-polarised): 61 s on 16 vCPUs (AMD EPYC).", "r²SCAN+U single point (40 atoms, 96 k-points, spin-polarised): 85 s on 16 vCPUs (AMD EPYC).", "Together these used 39 vCPU-minutes."]}}